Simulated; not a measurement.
{"formula": "MgRhIn2", "space_group": "Cmcm", "property": "electric field gradients and quadrupole couplings", "method": {"name": "r²SCAN", "program": "dft", "known_error": "In our tests on 74 crystals, 83 quadrupole couplings of various elements lay typically 10% from the measured ones, and within 25% four times in five, though small ones can be far off."}, "notes": ["The gradients are for atoms at rest. Vzz is the tensor's principal value of largest size. A coupling is the size of eQVzz/h, for the isotope's tabulated quadrupole moment Q (Stone, IAEA, INDC(NDS)-0833, 2021).", "Spin–orbit coupling is left out, which can move the gradients at and beside In. In our tests it moved some heavy elements' by next to nothing, and Bi's in Bi₂Se₃ by over half."], "caution": "Some of these results are doubtful; see the notes after them.", "structure": {"cell": {"a": 3.914, "b": 9.801, "c": 8.359}, "sites": [["Mg", "4c", 0, 0.0569, 0.25], ["Rh", "4c", 0, 0.7646, 0.25], ["In", "8f", 0, 0.3582, 0.054]], "relaxed_in": "r²SCAN", "starting_structure": "a calculated one from the Alexandria database"}, "values": {"sites": {"Mg": {"Vzz_1e21_V_per_m2": -2.13, "asymmetry": 0.92, "isotope": "25Mg", "quadrupole_coupling_size_MHz": 10.2, "highest_NQR_line_MHz": 2.74}, "Rh": {"Vzz_1e21_V_per_m2": 2.37, "asymmetry": 0.66}, "In": {"Vzz_1e21_V_per_m2": -7.99, "asymmetry": 0.92, "Vzz_axis": "at 49° to its shortest bond (to Rh)", "isotope": "115In", "quadrupole_coupling_size_MHz": 149, "highest_NQR_line_MHz": 23.1}}}, "ground_state": {"method": "r²SCAN", "program": "dft", "energy_above_hull_meV_per_atom": 19, "magnetic_order": "none"}, "notes_on_the_results": {"notes": ["By Löwdin's projections, In's p orbital along the axis of Vzz holds 0.86 electrons, and the two across it 0.75 each on average. These counts move charge from anions to cations, so they compare only between sites with like neighbours, and to about 0.03 electron. In our tests an imbalance of under 0.2 electron followed the gradient poorly.", "At Mg and Rh, a coarser mesh of k-points may change the gradient by up to a quarter, or by 0.04 × 10²¹ V/m² where it is small.", "Where the asymmetry is near 1, Vzz's sign and axis say little.", "The remaining notes are on the crystal's structure and ground state.", "Another structure of this formula, one from Alexandria in space group Pnma, lies 15 meV per atom below the crystal."]}, "run_times": {"this_property": ["r²SCAN single point with electric field gradients, 2 runs (8 atoms): 11 s (1,176 k-points) and 20 s (2,520 k-points) on 16 vCPUs (AMD EPYC).", "r²SCAN single point (8 atoms, 600 k-points): 30 s on 4 vCPUs (AMD EPYC).", "Together these used 10 vCPU-minutes."]}}